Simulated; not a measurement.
{"subject": "A step of wet etching: the Si–C bond of Si(OH)₃–CH₂SiH₃, attacked in water by HF, with 1 further water molecule", "context": "The cluster is a free molecule that stands for one site of SiC or SiCO, with no lattice to hold it. The etchant is met in dilute HF. Clusters and etchants are crossed systematically, so this needn't be a workable etch, and one step's rate isn't a film's etch rate.", "cluster_smiles": "O[Si:1](O)(O)[CH2:2][SiH3]", "etchant_smiles": "[FH:3]", "numbered_atoms": "1 is the centre, 2 leaves it, and 3 or an atom like it attacks. Protons on N, O, S and halogens are free to move, so the names are of the starting forms.", "total_charge": 0, "method": {"search": "A learned potential (OrbMol-v2), with a correction for the solvent that we fitted to DFT, searched at random for the complexes, intermediates and saddles, with protons passing directly or by way of the other molecules. It kept only paths on which the named etchant breaks the named bond, though a water may bind the centre too, and which leave the cluster's other bonds whole. So an attack by another of the molecules, on another bond or on a capping group may be faster. Most of that search ran on a quicker network that we taught to copy the potential, which then refined the lowest. All structures are closed shells, so no path by way of radicals, or of the solid's own electrons and holes, was searched.", "structures_and_vibrations": "B3LYP-D4 in PySCF, in a C-PCM continuum of water with SMD's radii (but at least 2 Å for metals), then converged the lowest candidates, followed each saddle downhill to both its ends by relaxations in short steps, and gave the vibrations, by differences of its forces. Its basis is def2-SVP on H to F, and def2-TZVP on heavier atoms without the main groups' f functions, with diffuse functions on N, chalcogens and halogens. Every structure, vibration and energy here is from DFT or beyond. ", "energies": "Final energies are single points by PySCF, in the def2-TZVPD basis with density fitting, in SMD's continuum of water at 25 °C, with SMD18's radii for Br and I and at least 2 Å for each metal. Elements past Kr have def2's scalar-relativistic core potentials, and there is no other relativity, no spin–orbit coupling and no counterpoise correction. The second continuum is C-PCM, with 1.2 times the van der Waals radii (1.32 Å for H, and at least 2.4 Å for metals) and no surface tensions. The values in a vacuum are on the same structures. There most ions with two or more negative charges don't bind their last electrons, which only the basis holds in. CCSD(T) is a composite estimate of its basis limit in a vacuum, with ωB97M-V's solvation energy added: Hartree–Fock in quadruple zeta, MP2's correlation extrapolated from triple and quadruple zeta (both by PySCF), and Psi4's DLPNO-CCSD(T) less its local MP2 in triple zeta, with its normal cut-offs, but for a tight one on pairs and looser ones on triples. The bases are jun-cc-pV(n+d)Z for H, B to F and Al to Cl, cc-pwCVnZ for the d block, and aug-cc-pwCVnZ less its highest diffuse shell for the heavier p block, with core potentials from Cu on. The d block's outer cores and the heavier p block's d shells are correlated, and other cores are frozen. On 14 small reactions of ours, the local approximation was 0.014 eV (0.6% of their mean size) from canonical CCSD(T) on average, and at most 0.04 eV (3%), and bound every complex a little too weakly.", "charges_and_bond_orders": "Charges, Wiberg's bond orders (both in intrinsic atomic orbitals) and frontier levels are ωB97M-V's in SMD. Atoms are numbered by their lines in that point's own structure, and angles are in degrees.", "free_energies": "A free energy adds to each method's energy the zero-point and thermal terms of a rigid rotor and harmonic oscillator, with Grimme's free-rotor entropy for soft modes, at 1 mol/L. Each state is the lowest arrangement that was found for it, with no symmetry number or entropy of conformers, so values are for one bond. Changes of conformer and of hydrogen bonds, the moves of protons away from an intermediate's centre or within the reactants' and products' complexes, and a metal's uptake of water are all taken to be fast.", "barriers_and_rates": "The barrier is the largest rise in free energy along the path, from the separate reactants, their complex, or any intermediate that is reached before that rise's top. B3LYP-D4, with estimated thermal terms, judges which minima off the path are so reached. But where such a minimum seemed deep enough to raise the barrier, and its way in lay within about 30 kJ/mol of that top, ωB97M-V at 25 °C settles it for all methods. Every method's barrier is along the path that is lowest by ωB97M-V, which needn't be its own lowest. Rates are Eyring's, with no tunnelling or recrossing. The continuum is that of pure water at 25 °C at every temperature, which is a rough stand-in for a hot or concentrated bath, and its own entropy is counted in the energy. Bringing molecules together costs a gas's entropy here, so a barrier from the separate reactants probably grows too fast with temperature, by roughly 15 kJ/mol in 100 K, and these rates give no reliable activation energy."}, "known_errors": "These calculations missed their check against measurements, in every method. On 31 measured rates of molecules in water, ωB97M-V's barriers are 13 kJ/mol (17%) off on average, which is over a hundredfold in rate. It orders 49 of 53 clearly different pairs of molecules' rates rightly, but its differences are about as far off as the measured ones are large. Against 19 etch rates of Si, Ge and their compounds, each taken as one site's barrier, it's 27 kJ/mol (30%) off, and orders only 16 of 21 clear pairs rightly, so it doesn't predict selectivities. Its 22 activation energies are 30 kJ/mol (51%) too low on average. No molecule tested an oxidation, fluoride's attack on Si, or any bond of Si or Ge but Si–O, and nothing tested HfO₂, ZrO₂, a low-k film or any III–V compound but AlN. In our own tests, three new searches in place of the one, with an earlier and less thorough way of following them up, moved 102 barriers by 4 kJ/mol (6%) on average, 13 of them by over 10, and by at most 26. Converging and vibrating the structures again in a triple-zeta basis on every atom moved 21 smaller cases' barriers by 1.2 kJ/mol (1.4%) on average, and by at most 4. The forces leave out the grid's response. Adding it, on a finer grid, moved 34 structures' free energies by 0.3 kJ/mol on average (0.4% of a typical barrier), and by at most 3.", "separate_reactants": {"about": "The zero of every level is the cluster alone at 1 mol/L, and the etchant together with its waters at 1 mol/L, each in the continuum.", "cluster": {"centre": "Si2", "centre's_charge": 1.86, "centre's_neighbours": [{"atoms": "Si2–C5", "group": "CH₂(Si), which leaves", "length_ang": 1.842, "bond_order": 0.78, "charge": -1.14}, {"atoms": "Si2–O1", "group": "OH", "length_ang": 1.65, "bond_order": 0.75, "charge": -0.92, "hydrogen_bonds_accepted": 0, "angle_from_the_leaving_atom": 107}, {"atoms": "Si2–O3", "group": "OH", "length_ang": 1.645, "bond_order": 0.75, "charge": -0.92, "hydrogen_bonds_accepted": 0, "angle_from_the_leaving_atom": 108}, {"atoms": "Si2–O4", "group": "OH", "length_ang": 1.652, "bond_order": 0.75, "charge": -0.91, "hydrogen_bonds_accepted": 0, "angle_from_the_leaving_atom": 115}], "highest_filled_eV": -10.857, "lowest_empty_eV": 0.716}, "etchant_with_its_waters": {"molecules": "HF + H₂O", "highest_filled_eV": -12.33}}, "mechanism": "dissociative: the bond breaks before the new group binds", "lowest_path_found": [{"point": "the reactants' complex", "molecules": "Si₂CH₈O₃ + HF + H₂O", "free_energy_at_25_C_kJ_per_mol": {"ωB97M-V": 22.0, "PBE0-D3(BJ)": 17.8, "r²SCAN-D4": 15.2, "LC-ωPBE-D3(BJ)": 23.4, "CCSD(T)": 24.4, "ωB97M-V in C-PCM": 21.8}, "energy_without_thermal_terms_by_ωB97M-V_kJ_per_mol": -26.2, "centre": "Si2", "centre's_charge": 1.85, "centre's_neighbours": [{"atoms": "Si2–C5", "group": "CH₂(Si), which leaves", "length_ang": 1.84, "bond_order": 0.79, "charge": -1.14}, {"atoms": "Si2–O1", "group": "OH", "length_ang": 1.635, "bond_order": 0.78, "charge": -0.92, "hydrogen_bonds_accepted": 0, "angle_from_the_leaving_atom": 109}, {"atoms": "Si2–O3", "group": "OH", "length_ang": 1.665, "bond_order": 0.7, "charge": -0.88, "hydrogen_bonds_accepted": 1, "angle_from_the_leaving_atom": 114}, {"atoms": "Si2–O4", "group": "OH", "length_ang": 1.648, "bond_order": 0.75, "charge": -0.91, "hydrogen_bonds_accepted": 0, "angle_from_the_leaving_atom": 107}]}, {"point": "saddle 1", "what": "Between the two ends of its descents, Si2–C5 breaks, H10 moves from O3 to F7 and H17 moves from F7 to C5.", "unstable_mode_per_cm": "145i", "that_mode_mostly_changes": ["F7–H17", "F7–H10"], "free_energy_at_25_C_kJ_per_mol": {"ωB97M-V": 164.6, "PBE0-D3(BJ)": 157.5, "r²SCAN-D4": 144.1, "LC-ωPBE-D3(BJ)": 164.7, "CCSD(T)": 175.3, "ωB97M-V in C-PCM": 167.0}, "energy_without_thermal_terms_by_ωB97M-V_kJ_per_mol": 116.1, "centre": "Si2", "centre's_charge": 1.94, "centre's_neighbours": [{"atoms": "Si2–C5", "group": "CH₃(Si), which leaves", "length_ang": 1.962, "bond_order": 0.48, "charge": -1.09}, {"atoms": "Si2–O1", "group": "OH", "length_ang": 1.622, "bond_order": 0.8, "charge": -0.89, "hydrogen_bonds_accepted": 0, "angle_from_the_leaving_atom": 108}, {"atoms": "Si2–O3", "group": "OH", "length_ang": 1.629, "bond_order": 0.78, "charge": -0.91, "hydrogen_bonds_accepted": 0, "angle_from_the_leaving_atom": 107}, {"atoms": "Si2–O4", "group": "OH", "length_ang": 1.611, "bond_order": 0.82, "charge": -0.93, "hydrogen_bonds_accepted": 0, "angle_from_the_leaving_atom": 108}], "other_changing_bonds": [{"atoms": "C5–H17", "length_ang": 1.212, "bond_order": 0.6}, {"atoms": "F7–H10", "length_ang": 1.952, "bond_order": 0.05}, {"atoms": "F7–H17", "length_ang": 1.425, "bond_order": 0.18}]}, {"point": "intermediate 1", "what": "an intermediate with the bond broken and nothing in its place", "molecules": "SiH₂O₃ + SiCH₆ + HF + H₂O", "free_energy_at_25_C_kJ_per_mol": {"ωB97M-V": 126.3, "PBE0-D3(BJ)": 118.3, "r²SCAN-D4": 104.2, "LC-ωPBE-D3(BJ)": 132.9, "CCSD(T)": 133.5, "ωB97M-V in C-PCM": 127.1}, "energy_without_thermal_terms_by_ωB97M-V_kJ_per_mol": 84.2, "centre": "Si2", "centre's_charge": 1.89, "centre's_neighbours": [{"atoms": "Si2–C5", "group": "CH₃(Si), which leaves", "length_ang": 3.723, "bond_order": 0, "charge": -0.89}, {"atoms": "Si2–O1", "group": "O", "length_ang": 1.556, "bond_order": 1.07, "charge": -1.02, "hydrogen_bonds_accepted": 1, "angle_from_the_leaving_atom": 85}, {"atoms": "Si2–O3", "group": "OH", "length_ang": 1.601, "bond_order": 0.84, "charge": -0.92, "hydrogen_bonds_accepted": 0, "angle_from_the_leaving_atom": 75}, {"atoms": "Si2–O4", "group": "OH", "length_ang": 1.613, "bond_order": 0.81, "charge": -0.88, "hydrogen_bonds_accepted": 0, "angle_from_the_leaving_atom": 137}], "imaginary_modes_counted_as_real_per_cm": ["28i"]}, {"point": "saddle 2", "what": "Between the two ends of its descents, Si2–F7 forms, H11 moves from F7 to O8 and H18 moves from O8 to O4.", "unstable_mode_per_cm": "112i", "that_mode_mostly_changes": ["Si2–F7"], "free_energy_at_25_C_kJ_per_mol": {"ωB97M-V": 150.7, "PBE0-D3(BJ)": 149.7, "r²SCAN-D4": 133.3, "LC-ωPBE-D3(BJ)": 160.9, "CCSD(T)": 159.2, "ωB97M-V in C-PCM": 153.5}, "energy_without_thermal_terms_by_ωB97M-V_kJ_per_mol": 107.1, "centre": "Si2", "centre's_charge": 1.87, "centre's_neighbours": [{"atoms": "Si2–C5", "group": "CH₃(Si), which leaves", "length_ang": 3.758, "bond_order": 0, "charge": -0.89}, {"atoms": "Si2–O1", "group": "OH", "length_ang": 1.617, "bond_order": 0.78, "charge": -0.89, "hydrogen_bonds_accepted": 0, "angle_from_the_leaving_atom": 71}, {"atoms": "Si2–O3", "group": "OH", "length_ang": 1.613, "bond_order": 0.79, "charge": -0.89, "hydrogen_bonds_accepted": 0, "angle_from_the_leaving_atom": 68}, {"atoms": "Si2–O4", "group": "O", "length_ang": 1.541, "bond_order": 1.19, "charge": -1.08, "hydrogen_bonds_accepted": 1, "angle_from_the_leaving_atom": 138}, {"atoms": "Si2–F7", "group": "FH", "length_ang": 2.648, "bond_order": 0.09, "charge": -0.55, "hydrogen_bonds_accepted": 0, "angle_from_the_leaving_atom": 135}], "other_changing_bonds": [{"atoms": "F7–H11", "length_ang": 1.016, "bond_order": 0.55}, {"atoms": "O8–H11", "length_ang": 1.415, "bond_order": 0.26}]}, {"point": "the products' complex", "molecules": "SiH₃O₃F + SiCH₆ + H₂O", "free_energy_at_25_C_kJ_per_mol": {"ωB97M-V": -80.7, "PBE0-D3(BJ)": -73.6, "r²SCAN-D4": -85.5, "LC-ωPBE-D3(BJ)": -72.4, "CCSD(T)": -82.1, "ωB97M-V in C-PCM": -80.4}, "energy_without_thermal_terms_by_ωB97M-V_kJ_per_mol": -124.8, "centre": "Si2", "centre's_charge": 2.01, "centre's_neighbours": [{"atoms": "Si2–C5", "group": "CH₃(Si), which leaves", "length_ang": 4.268, "bond_order": 0, "charge": -0.88}, {"atoms": "Si2–O1", "group": "OH", "length_ang": 1.628, "bond_order": 0.76, "charge": -0.92, "hydrogen_bonds_accepted": 0}, {"atoms": "Si2–O3", "group": "OH", "length_ang": 1.627, "bond_order": 0.76, "charge": -0.91, "hydrogen_bonds_accepted": 0}, {"atoms": "Si2–O4", "group": "OH", "length_ang": 1.606, "bond_order": 0.8, "charge": -0.94, "hydrogen_bonds_accepted": 0}, {"atoms": "Si2–F7", "group": "F", "length_ang": 1.612, "bond_order": 0.61, "charge": -0.59, "hydrogen_bonds_accepted": 0}], "imaginary_modes_counted_as_real_per_cm": ["63i"]}], "barrier": {"at_25_C_kJ_per_mol": {"ωB97M-V": 164.6, "PBE0-D3(BJ)": 157.5, "r²SCAN-D4": 144.1, "LC-ωPBE-D3(BJ)": 164.7, "CCSD(T)": 175.3, "ωB97M-V in C-PCM": 167.0}, "range_over_the_methods_kJ_per_mol": 31.2, "that_range_as_percent_of_ωB97M-V's_barrier": 19, "by_ωB97M-V_it_runs": "from the separate reactants to saddle 1", "its_parts_by_ωB97M-V_kJ_per_mol": {"energy_in_a_vacuum": 97.4, "the_continuum": 18.6, "zero_point_energy": 3.6, "thermal_enthalpy": -2.1, "minus_T_times_entropy": 47.0}, "the_same_rise_by_the_structures'_B3LYP-D4_kJ_per_mol": 166.4}, "rates": [{"celsius": 25, "barrier_by_ωB97M-V_kJ_per_mol": 164.6, "log10_of_the_rate_per_second_with_1_mol_per_L_of_etchant": {"ωB97M-V": -16.0, "PBE0-D3(BJ)": -14.8, "r²SCAN-D4": -12.5, "LC-ωPBE-D3(BJ)": -16.1, "CCSD(T)": -17.9, "ωB97M-V in C-PCM": -16.5}, "log10_of_the_dilute_rate_constant_from_the_separate_reactants_by_ωB97M-V_L_per_mol_s": -16.0}, {"celsius": 80, "barrier_by_ωB97M-V_kJ_per_mol": 173.6, "log10_of_the_rate_per_second_with_1_mol_per_L_of_etchant": {"ωB97M-V": -12.8, "PBE0-D3(BJ)": -11.8, "r²SCAN-D4": -9.8, "LC-ωPBE-D3(BJ)": -12.8, "CCSD(T)": -14.4, "ωB97M-V in C-PCM": -13.2}}], "another_path": {"mechanism": "direct: no adduct of the new group was found to lie on the path", "points": ["the reactants' complex", {"point": "saddle 3", "what": "Between the two ends of its descents, Si2–F7 forms, Si2–C5 breaks and H17 moves from F7 to C5.", "unstable_mode_per_cm": "186i", "that_mode_mostly_changes": ["Si2–F7"], "free_energy_at_25_C_kJ_per_mol": {"ωB97M-V": 177.8, "PBE0-D3(BJ)": 177.3, "r²SCAN-D4": 165.1, "LC-ωPBE-D3(BJ)": 181.4, "CCSD(T)": 189.0, "ωB97M-V in C-PCM": 180.9}, "energy_without_thermal_terms_by_ωB97M-V_kJ_per_mol": 133.3, "centre": "Si2", "centre's_charge": 1.94, "centre's_neighbours": [{"atoms": "Si2–C5", "group": "CH₃(Si), which leaves", "length_ang": 2.078, "bond_order": 0.35, "charge": -1.03}, {"atoms": "Si2–O1", "group": "OH", "length_ang": 1.631, "bond_order": 0.79, "charge": -0.9, "hydrogen_bonds_accepted": 0, "angle_from_the_leaving_atom": 111}, {"atoms": "Si2–O3", "group": "OH", "length_ang": 1.628, "bond_order": 0.8, "charge": -0.89, "hydrogen_bonds_accepted": 0, "angle_from_the_leaving_atom": 112}, {"atoms": "Si2–O4", "group": "OH", "length_ang": 1.627, "bond_order": 0.78, "charge": -0.93, "hydrogen_bonds_accepted": 0, "angle_from_the_leaving_atom": 99}, {"atoms": "Si2–F7", "group": "F", "length_ang": 2.286, "bond_order": 0.17, "charge": -0.75, "hydrogen_bonds_accepted": 1, "angle_from_the_leaving_atom": 76}], "other_changing_bonds": [{"atoms": "C5–H17", "length_ang": 1.149, "bond_order": 0.7}], "other_imaginary_modes_counted_as_real_per_cm": ["37i"]}, "the products' complex"], "barrier_at_25_C_kJ_per_mol": {"ωB97M-V": 177.8, "PBE0-D3(BJ)": 177.3, "r²SCAN-D4": 165.1, "LC-ωPBE-D3(BJ)": 181.4, "CCSD(T)": 189.0, "ωB97M-V in C-PCM": 180.9}}, "net_reaction": {"about": "That bond's reaction with the neutral reagent, between separate molecules in the continuum with no explicit water, each at 1 mol/L but for water, which is pure. Against eight measured equilibria, ωB97M-V's net reactions are 28 kJ/mol (109%) too favourable for the four in which HF replaces a borate's OH, and 6 (47%) off on average for the rest. Against the NBS tables (Wagman et al., J. Phys. Chem. Ref. Data 11, Suppl. 2, 1982), ωB97M-V in SMD hydrates a lone HF 14 kJ/mol (43%) too weakly, and a water 4 kJ/mol (16%) too strongly, which by itself makes the side with HF too high.", "smiles": "F + O[Si](O)(O)C[SiH3] >> C[SiH3] + O[Si](O)(O)F", "free_energy_at_25_C_kJ_per_mol": {"ωB97M-V": -129.9, "PBE0-D3(BJ)": -123.0, "r²SCAN-D4": -136.6, "LC-ωPBE-D3(BJ)": -122.5, "CCSD(T)": -131.2, "ωB97M-V in C-PCM": -133.5}, "energy_without_thermal_terms_by_ωB97M-V_kJ_per_mol": -122.9}, "other_saddles_or_held_points": {"about": "These are the structures' own B3LYP-D4 energies, with no thermal terms, above the reactants' complex. None is on the paths above.", "list": [{"between": ["the reactants' complex", "an adduct"], "is_a_saddle": true, "energy_kJ_per_mol": 70.9, "changing_bonds_ang": ["O–H 1.48", "Si–F 1.97", "F–H 1.45", "O–H 1.04", "O–H 1.05"]}, {"between": ["the reactants' complex", "a side reaction's product"], "is_a_saddle": true, "energy_kJ_per_mol": 102.7, "changing_bonds_ang": ["O–Si 1.91", "F–H 1.07", "F–H 1.78", "O–H 1.30"]}, {"between": ["the reactants' complex", "an adduct"], "is_a_saddle": true, "energy_kJ_per_mol": 105.7, "changing_bonds_ang": ["F–H 1.02", "F–H 2.27", "O–H 1.38"]}, {"between": ["the reactants' complex", "an intermediate with the bond whole"], "is_a_saddle": true, "energy_kJ_per_mol": 165.0, "changing_bonds_ang": ["C–H 1.32", "F–H 1.40", "O–H 1.04", "O–H 1.35"]}, {"between": ["the products' complex", "an adduct"], "is_a_saddle": true, "energy_kJ_per_mol": 172.5, "changing_bonds_ang": ["Si–C 2.10", "C–H 1.41", "O–H 1.25"]}]}, "starts_in_the_search": 9858, "series": ["Si–CH₂SiH₃, with OH or F on the centre, in which what changes is the number of F groups on the centre", "Si(OH)₃ bound to a bridging C, in which what changes is the group that leaves", "Si(OH)–CH₂SiH₃, with OH or CH₂SiH₃ on the centre, in which what changes is the number of CH₂SiH₃ groups on the centre", "Si(OH)₃ bound to SiH₃ through a bridge, in which what changes is the bridge", "Si(OH)₃–CH₂SiH₃ with each etchant"], "structures_ang": {"the separate cluster": ["O -1.089 -1.054 -1.231", "Si 0.405 -0.538 -0.759", "O 1.176 -1.625 0.206", "O 1.382 -0.367 -2.080", "C 0.154 1.007 0.211", "Si -0.851 0.900 1.792", "H -1.162 -1.797 -1.848", "H 1.518 -2.446 -0.178", "H 1.048 0.132 -2.840", "H -0.332 1.747 -0.449", "H 1.149 1.413 0.467", "H -0.219 -0.029 2.763", "H -0.950 2.239 2.430", "H -2.228 0.418 1.516"], "the reactants' complex": ["O 0.775 -0.525 0.921", "Si 0.032 0.144 -0.373", "O -1.056 1.232 0.265", "O 1.068 0.946 -1.373", "C -0.758 -1.186 -1.368", "Si 0.366 -2.459 -2.167", "F 1.437 1.075 3.077", "O -0.581 2.348 2.693", "H 1.093 0.023 1.669", "H -1.540 1.810 -0.346", "H 1.527 1.735 -1.046", "H -1.351 -0.711 -2.171", "H -1.472 -1.721 -0.717", "H 1.266 -1.821 -3.162", "H -0.442 -3.491 -2.868", "H 1.206 -3.142 -1.149", "H -0.870 1.986 1.817", "H -1.286 2.122 3.321", "H 0.587 1.634 2.977"], "saddle 1": ["O -0.766 1.313 -2.606", "Si -0.841 0.823 -1.061", "O -1.154 2.090 -0.085", "O -1.892 -0.398 -1.038", "C 0.926 0.130 -0.563", "Si 2.316 -0.666 0.546", "F -0.303 0.292 1.762", "O -2.220 -1.420 1.386", "H -0.259 2.106 -2.840", "H -1.018 1.868 0.859", "H -2.084 -0.865 -0.171", "H 0.875 -0.705 -1.282", "H 1.508 0.991 -0.932", "H 1.771 -1.899 1.144", "H 3.424 -0.965 -0.385", "H 2.721 0.325 1.560", "H 0.377 0.156 0.517", "H -1.474 -0.844 1.704", "H -1.905 -2.332 1.483"], "intermediate 1": ["O 0.571 -2.053 -0.288", "Si -0.442 -1.489 0.750", "O -1.697 -0.596 0.315", "O -0.830 -2.287 2.097", "C 1.001 1.830 -0.123", "Si 0.784 1.228 1.609", "F 0.637 -1.315 -2.543", "O -1.665 0.140 -2.205", "H 0.632 -1.655 -1.540", "H -1.732 -0.255 -0.637", "H -0.200 -2.909 2.497", "H 1.262 2.901 -0.098", "H 0.073 1.709 -0.702", "H -0.409 1.716 2.326", "H 0.553 -0.309 1.545", "H 2.000 1.255 2.450", "H -1.520 1.092 -2.322", "H -0.833 -0.286 -2.508", "H 1.815 1.283 -0.624"], "saddle 2": ["O -1.068 1.087 -0.182", "Si -0.396 -0.372 -0.370", "O 0.977 -0.254 -1.208", "O -1.072 -1.732 -0.108", "C 2.076 1.878 1.347", "Si 1.090 0.610 2.273", "F -1.599 -0.366 -2.730", "O -2.485 -2.541 -2.161", "H -1.947 1.162 0.224", "H 1.331 0.616 -1.453", "H -2.012 -1.287 -2.618", "H 2.557 2.563 2.065", "H 2.863 1.394 0.747", "H -0.063 1.154 3.023", "H 1.907 -0.283 3.126", "H 0.462 -0.369 1.283", "H -2.071 -3.273 -2.645", "H -1.982 -2.456 -1.297", "H 1.429 2.469 0.681"], "the products' complex": ["O -1.414 -1.479 -0.587", "Si -0.113 -1.520 -1.565", "O 0.980 -2.669 -1.200", "O 0.561 -0.063 -1.614", "C -0.364 0.939 1.914", "Si 1.407 0.351 1.824", "F -0.603 -1.972 -3.033", "O -0.790 2.218 -1.582", "H -1.949 -2.279 -0.467", "H 1.445 -2.623 -0.351", "H 0.016 0.774 -1.597", "H -0.859 0.829 0.939", "H -0.928 0.350 2.655", "H 2.059 0.443 3.160", "H 1.484 -1.071 1.393", "H 2.210 1.166 0.875", "H -0.405 2.000 2.211", "H -1.241 2.350 -0.732", "H -1.498 2.254 -2.244"], "saddle 3": ["O -0.098 -1.381 1.747", "Si -0.405 -1.303 0.147", "O -1.549 -2.160 -0.630", "O 0.945 -1.873 -0.560", "C -0.308 0.661 -0.523", "Si -0.935 2.473 -0.691", "F -2.296 -0.329 0.985", "O 3.323 -0.954 0.303", "H -0.832 -1.028 2.280", "H -2.446 -1.908 -0.351", "H 1.822 -1.540 -0.237", "H 0.670 0.800 -0.041", "H -0.260 0.330 -1.570", "H 0.056 3.195 -1.517", "H -1.026 3.055 0.664", "H -2.258 2.442 -1.349", "H -1.241 0.438 0.110", "H 3.334 -0.854 1.269", "H 3.503 -0.063 -0.036"]}, "run_times": ["search by a learned potential (OrbMol-v2) plus a model of solvation, 2 runs (14 to 19 atoms): 36 to 1,501 s each on 16 vCPUs (AMD EPYC, Intel Xeon).", "convergence of saddles, with the descents to their ends, by B3LYP-D4 in C-PCM water, in PySCF, 16 runs (19 atoms): 39 to 846 s each on 8 vCPUs (AMD EPYC, Intel Xeon).", "relaxation of the lowest candidates by B3LYP-D4 in C-PCM water, in PySCF, 3 runs (19 atoms): 187 to 273 s each on 8 vCPUs (AMD EPYC).", "vibrations by B3LYP-D4 in C-PCM water, in PySCF, 6 runs (19 atoms): 212 to 337 s each on 16 vCPUs (AMD EPYC, Intel Xeon).", "def2-TZVPD single points in PySCF, in four functionals in SMD water, and in ωB97M-V also in C-PCM and a vacuum, 13 runs (2 to 19 atoms): 11 to 417 s each on 4 vCPUs (AMD EPYC, Intel Xeon).", "relaxation of the lowest candidates by B3LYP-D4 in C-PCM water, in PySCF, 5 runs (2 to 14 atoms): 12 to 429 s each on 4 vCPUs (AMD EPYC, Intel Xeon).", "vibrations by B3LYP-D4 in C-PCM water, in PySCF, 5 runs (2 to 14 atoms): 7 to 440 s each on 4 vCPUs (AMD EPYC, Intel Xeon).", "search by a learned potential (OrbMol-v2) plus a model of solvation, 4 runs (2 to 8 atoms): 11 to 243 s each on 4 vCPUs (AMD EPYC, Intel Xeon)."]}